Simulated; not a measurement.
{"formula": "CaPtGaSn", "space_group": "C2/m", "property": "Mössbauer parameters", "of": {"nucleus": "119Sn"}, "method": {"name": "r²SCAN", "program": "dft", "known_error": "In our tests its isomer shifts missed 27 measured ones by 0.12 mm/s on average, and its splittings were typically a quarter off, and too large for tin(II)."}, "notes": ["The parameters are for atoms at rest. Velocities are for the γ ray of 23.87 keV. The splitting has the sign of eQVzz, for the excited level's tabulated quadrupole moment Q of −132 mb (Stone, IAEA, INDC(NDS)-0833, 2021).", "The isomer shift is against CaSnO₃ or SnO₂, from the density at the nucleus by a straight line that is fitted to the measured shifts of 27 sites. How well it ranks similar crystals hasn't been tested.", "Spin–orbit coupling is left out, which can move the gradients at and beside Pt and Sn. In our tests it moved some heavy elements' by next to nothing, and Bi's in Bi₂Se₃ by over half."], "values": {"sites": {"Sn": {"isomer_shift_mm_per_s": 1.87, "quadrupole_splitting_mm_per_s": -0.99, "Vzz_1e21_V_per_m2": 12.0, "asymmetry": 0.03, "Vzz_axis": "along a"}}}, "structure": {"cell": {"a": 10.66, "b": 4.347, "c": 7.2, "beta": 90.43}, "sites": [["Ca", "4i", 0.0728, 0, 0.2744], ["Pt", "4i", 0.209, 0, 0.7347], ["Ga", "4i", 0.3557, 0, 0.4486], ["Sn", "4i", 0.3604, 0, 0.0505]], "relaxed_in": "r²SCAN", "starting_structure": "a calculated one from the Open Quantum Materials Database"}, "ground_state": {"method": "r²SCAN", "program": "dft", "energy_above_hull_meV_per_atom": 10, "magnetic_order": "none"}, "notes_on_the_results": {"notes": ["By Löwdin's projections, Sn's valence shell holds 1.39 s and 2.80 p electrons, of which the p orbital along the axis of Vzz holds 0.83 electrons, and the two across it 0.99 each on average. These counts move charge from anions to cations, so they compare only between sites with like neighbours, and to about 0.03 electron. In our tests an imbalance of under 0.2 electron followed the gradient poorly. In a few test crystals an s electron was worth about +3.6 mm/s of shift, and a p electron −0.4.", "The remaining notes are on the crystal's structure and ground state.", "The crystal lies 10 meV per atom above another structure of this formula, one from OQMD in space group Cmc2_1."]}, "run_times": {"this_property": ["r²SCAN single point with electric field gradients, 2 runs (8 atoms): 19 s (1,296 k-points) and 38 s (2,520 k-points) on 16 vCPUs (AMD EPYC).", "r²SCAN single point (8 atoms, 540 k-points): 14 s on 16 vCPUs (AMD EPYC).", "Together these used 19 vCPU-minutes."]}}